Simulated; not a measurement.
{"formula": "Cs2(HTe)(SeH)", "space_group": "Pm", "property": "effective masses", "method": {"name": "r²SCAN+rVV10 without spin–orbit coupling or phonons, as the bare bands' conductivity masses, averaged over each edge's carriers at 300 K", "program": "The DFT code and BoltzTraP2 26.3.1", "known_error": "In our tests against HSE06 with spin–orbit coupling, r²SCAN's mean masses were 8% off for the electrons of 12 semiconductors and 13% off for the holes of nine, which were mostly too light."}, "notes": ["A carrier's mass is the harmonic mean over directions.", "The distance to the next band is the least at one k-point, among the states within 0.1 eV of the edge.", "Spin–orbit coupling on its heavy atoms can change the masses markedly.", "Coordinates of k are in the reciprocal axes of the conventional cell.", "The remaining notes are on the crystal's structure and ground state.", "The gap in r²SCAN+rVV10 is typically 20 to 30% too narrow, by our tests.", "With spin–orbit coupling a gap in r²SCAN+rVV10 is usually too narrow, so it needn't be nearer the real one than the gap without."], "structure": {"cell": {"a": 4.905, "b": 5.877, "c": 7.659, "beta": 108.11}, "sites": [["Cs", "1a", 0, 0, 0], ["Cs", "1b", 0.4909, 0.5, 0.4994], ["H", "1a", 0.309, 0, 0.6617], ["H", "1b", 0.2288, 0.5, 0.8601], ["Te", "1a", 0.9916, 0, 0.4981], ["Se", "1b", 0.5071, 0.5, 0.0063]], "relaxed_in": "r²SCAN+rVV10", "starting_structure": "a calculated one from the Open Quantum Materials Database"}, "values": {"electron_mass_mₑ": 0.74, "electron_masses_by_direction_mₑ": {"at 18° from [101]": 0.44, "at 8° from [10−1]": 0.79, "along b": 2.0}, "electron_density_of_states_mass_mₑ": 0.87, "effective_density_of_conduction_states_at_300_K_per_cm3": 2.1e+19, "conduction_bottom_at": "zone-boundary point k = (0.5, 0.5, 0)", "distance_to_the_next_conduction_band_eV": 0.36, "hole_mass_mₑ": 1.3, "hole_masses_by_direction_mₑ": {"at 24° from the normal to the bc plane": 1.2, "at 3° from [10−1]": 1.3, "along b": 1.4}, "hole_density_of_states_mass_mₑ": 1.8, "effective_density_of_valence_states_at_300_K_per_cm3": 5.9e+19, "valence_top_at": "Γ", "distance_to_the_next_valence_band_eV": 0.0}, "ground_state": {"method": "r²SCAN+rVV10", "program": "dft", "energy_above_hull_meV_per_atom": 61, "magnetic_order": "none"}, "notes_on_the_results": {"notes": ["The remaining notes are on the crystal's structure and ground state.", "The crystal's relaxation began in space group P1 with 6 atoms in the primitive cell, and ended within 0.03 Å of the higher symmetry of space group Pm."]}, "run_times": {"this_property": ["r²SCAN+rVV10 single point with band energies, 5 runs (6 atoms, 48 k-points): from 8 s (bands at 288 k-points) to 26 s (bands at 320 k-points) on 16 vCPUs (Intel Xeon), summing to 71 s.", "BoltzTraP2, band interpolation and Boltzmann transport (6 atoms, 6 bands, 655 irreducible k-points): 9 s on 4 vCPUs (AMD EPYC).", "Together these used 20 vCPU-minutes."]}}